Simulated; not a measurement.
{"formula": "Ba3Sr3Ag2Au", "space_group": "P-62m", "property": "orbital make-up of the electronic states", "method": {"name": "r²SCAN, with Löwdin's projections of the states", "program": "our DFT code", "known_error": "In our tests on 61 crystals, our DFT code and VASP agreed within 0.05 eV on a centre and 1 point on a share nine times in ten, but another choice of orbitals often changes a share by 10 to 60% of itself, and typically moves a centre by 0.1 eV, or by 0.3 for an early metal's d and 0.7 for a metal's p."}, "notes": ["Our DFT code projects the states on free atoms' orbitals, made orthogonal by Löwdin's method, and our own script averages over energy, so counts and shares are approximate.", "A shell's centre is the mean energy of the middle 80% of its filled states, over all its element's atoms, and its marks are the means around their 10% and 90% points. Its count includes its share of the bonds, so a formally empty shell has one too.", "Energies are from the Fermi level, and states are counted down to −12 eV, or −17 for Ba 5p. A shell may have gaps between its marks, so its centre is a mean and needn't be a level. Weight in a distant band can pull a mark far out, and the centre too.", "Densities of states are of both spins, and are converged to about 5%, except beside narrow peaks and in dips. Those at the Fermi level are averaged over about 0.1 eV, so beside a steep edge they take in its tail.", "The rest of the states lies in shells that aren't named, such as most elements' outer s, or in no orbital, as between the atoms. Most metals' empty p shells aren't projected on, so their neighbours' counts and shares take in part of that weight.", "The empty d shells of Ba and Sr are projected on for the shares, and not for the counts.", "The d shells of Ba and Sr are wide enough to take in part of the neighbours' states, so their weight at the Fermi level can be too high.", "These states are calculated without spin–orbit coupling, which would split Au 5d and Ba 5p."], "caution": "The crystal's structure or ground state is in some doubt; see the notes after the results.", "structure": {"cell": {"a": 9.013, "c": 5.017}, "sites": [["Ba", "3f", 0.4004, 0, 0], ["Sr", "3g", 0.7485, 0, 0.5], ["Ag", "2d", "1/3", "2/3", 0.5], ["Au", "1a", 0, 0, 0]], "relaxed_in": "r²SCAN", "starting_structure": "a calculated one from the Alexandria database"}, "values": {"filled_shells": {"Ba 5p": {"electrons_per_atom": 6.0, "centre_eV": -14.57, "lower_mark_eV": -14.7, "upper_mark_eV": -14.5}, "Ag 4d": {"electrons_per_atom": 9.9, "centre_eV": -4.84, "lower_mark_eV": -4.9, "upper_mark_eV": -4.8}, "Au 5d": {"electrons_per_atom": 9.9, "centre_eV": -4.57, "lower_mark_eV": -4.7, "upper_mark_eV": -4.5}}, "states_at_the_fermi_level_per_eV_per_atom": 0.88, "mean_states_per_eV_per_atom_in_ranges_from_the_fermi_level": {"−1.5 to 0 eV": 0.59, "−0.3 to 0 eV": 0.81, "0 to 0.3 eV": 1.04, "0 to 1.5 eV": 1.43}, "shares_at_the_fermi_level_percent": {"Ba 5d": 41, "Sr 4d": 32, "Ag 4d": 1, "Au 5d": 1, "the rest": 26}, "states_at_the_fermi_level_per_eV_per_atom_of_its_element": {"Ba 5d": 1.07, "Sr 4d": 0.83, "Ag 4d": 0.033, "Au 5d": 0.052}}, "ground_state": {"method": "r²SCAN", "program": "our DFT code", "energy_above_hull_meV_per_atom": 60, "magnetic_order": "ferromagnetic", "kind_of_order_is_decided_in_this_method": false}, "notes_on_the_results": {"notes": ["Within 1.5 eV of the Fermi level the density of states, per eV and atom and averaged over about 0.1 eV, is highest (1.78) at +0.60 eV. Within 1.5 eV of the Fermi level it is lowest (0.37) at −0.55 eV.", "The remaining notes are on the crystal's structure and ground state.", "The magnetic order is undecided, since the lowest states are too close to rank with confidence. DFT often gives a metal weak moments that the real one lacks, so this one's may not be real."]}, "run_times": {"this_property": ["Our DFT code, r²SCAN single point with density of states, 2 runs (9 atoms, 175 k-points, 1,053-point k-mesh for the density of states, spin-polarised): 98 s to 1.8 min each on 16 vCPUs (AMD EPYC).", "Of these, the runs added for the analysis of the shells (methods run: r²SCAN) used 29 vCPU-minutes.", "Of these, the runs added for the analysis of the Fermi level (methods run: r²SCAN) used 26 vCPU-minutes.", "A calculation may also rest on runs that weren't added for it."]}}